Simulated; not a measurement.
{"formula": "ZrF", "space_group": "R-3m", "property": "band gap", "method": {"name": "HSE06, without phonons or spin–orbit coupling", "program": "dft", "known_error": "In our tests HSE06 closed several narrow gaps, of up to 0.3 eV, and an optical one of 0.75 eV. A zero can also be false where the real crystal has a lower symmetry."}, "notes": ["The calculation keeps the crystal's symmetry, so it could miss a gap that needs orbitals or charges to order, or atoms to pair."], "structure": {"cell": {"a": 3.263, "c": 21.274}, "sites": [["Zr", "6c", 0, 0, 0.1107], ["F", "6c", 0, 0, 0.3842]], "relaxed_in": "r²SCAN+rVV10", "starting_structure": "a calculated one from the Alexandria database"}, "values": {"band_gap_eV": 0.0}, "ground_state": {"method": "r²SCAN+rVV10", "program": "dft", "energy_above_hull_meV_per_atom": 64, "band_gap_eV": 0.0, "magnetic_order": "none"}, "notes_on_the_results": {"notes": ["The valence and conduction bands overlap, by at least 0.34 eV.", "The remaining notes are on the crystal's structure and ground state.", "Another structure of this formula, one from Alexandria in space group R-3m too but with its atoms arranged differently, lies 17 meV per atom below the crystal."]}, "run_times": {"this_property": ["HSE06 single point with band energies (4 atoms, 256 k-points, bands at 2 k-points): 12 s on 16 vCPUs (AMD EPYC)."]}}